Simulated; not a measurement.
{"formula": "LuBiO2", "space_group": "R-3m", "property": "surface energy and work function", "of": {"face": "(0 1 -1 2)", "termination": "O, with LuBi at 0.66 Å beneath it as cut"}, "method": {"name": "r²SCAN on a slab", "program": "dft", "known_error": "In our r²SCAN tests, work functions were 0.2 eV too low on average and up to 0.7 (37 faces of 16 crystals), and five elements' mean surface energies within 21% of measurement; compounds' are untested."}, "notes": ["The surface stress is rough: in our test on one face of a metal, it went from 0.8 to 1.9 N/m with the mesh and the thickness.", "The cut breaks 8.1 Lu–O (2.24 Å) bonds per nm², for the two new faces together.", "The slab is bare and stoichiometric. A learned potential (PET-OMat) chose its cut and starting positions, from which r²SCAN relaxed it. A reconstruction may have been missed, and no other thickness was tried.", "The values leave out spin–orbit coupling."], "caution": "Some of these results are doubtful; see the notes after them.", "structure": {"cell": {"a": 3.426, "c": 20.675}, "sites": [["Lu", "3a", 0, 0, 0], ["Bi", "3b", 0, 0, 0.5], ["O", "6c", 0, 0, 0.3846]], "relaxed_in": "r²SCAN", "starting_structure": "a calculated one from the Alexandria database", "slab": {"atoms": 20, "thickness_A": 14.3, "surface_cell": {"a": 3.43, "b": 7.17, "gamma": 90.0}}}, "values": {"surface_energy_J_per_m2": 0.78, "work_function_eV": 3.49, "tensile_surface_stress_averaged_over_directions_N_per_m": 0.4, "outer_atoms_move_out_from_slab_middle_A": {"O": -0.21}}, "ground_state": {"method": "r²SCAN", "program": "dft", "energy_above_hull_meV_per_atom": 114, "magnetic_order": "none"}, "notes_on_the_results": {"notes": ["The final run, on a finer mesh than the relaxation's, leaves forces of up to 0.08 eV/Å, so the moves are rough."]}, "run_times": {"this_property": ["The learned potential PET-OMat, first guess at the structure, which DFT may not use (4 atoms): 13 s on 4 vCPUs (AMD EPYC).", "The learned potential PET-OMat, screening and relaxations of candidate slabs, 3 runs (at most 112 atoms): from 27 s (1 face) to 3.7 min (12 faces) on 16 vCPUs, summing to 4.8 min.", "r²SCAN relaxation in a fixed cell, 2 runs (cell with vacuum): 41 s (8 atoms, 121 k-points, 5 steps) and 3.0 min (20 atoms, 66 k-points, 7 steps) on 4 vCPUs (Intel Xeon).", "r²SCAN relaxation in a fixed cell (40 atoms, 36 k-points, cell with vacuum, 6 steps): 2.2 min on 16 vCPUs (Intel Xeon).", "r²SCAN single point, 4 runs: from 38 s (8 atoms, 256 k-points, cell with vacuum) to 1.8 min (20 atoms, 128 k-points, cell with vacuum) on 4 vCPUs, summing to 4.2 min.", "r²SCAN single point, 2 runs: 33 s (8 atoms, 1,472 k-points) and 2.2 min (40 atoms, 64 k-points, cell with vacuum) on 16 vCPUs (Intel Xeon).", "Together these used 3.2 vCPU-hours.", "These runs were for 3 cuts of its faces together."]}}